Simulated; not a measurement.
{"formula": "C5H7N3O2S", "space_group": "P2_1/c", "property": "orbital make-up of the electronic states", "method": {"name": "r²SCAN+rVV10, with Löwdin's projections of the states", "program": "our DFT code", "known_error": "In our tests on 61 crystals, our DFT code and VASP agreed within 0.05 eV on a centre and 1 point on a share nine times in ten, but another choice of orbitals often changes a share by 10 to 60% of itself, and typically moves a centre by 0.1 eV, or by 0.3 for an early metal's d and 0.7 for a metal's p."}, "notes": ["Our DFT code projects the states on free atoms' orbitals, made orthogonal by Löwdin's method, and our own script averages over energy, so counts and shares are approximate.", "A shell's centre is the mean energy of the middle 80% of its filled states, over all its element's atoms, and its marks are the means around their 10% and 90% points. Its count includes its share of the bonds, so a formally empty shell has one too.", "Energies are from the valence-band top, and states are counted down to −12 eV. A shell may have gaps between its marks, so its centre is a mean and needn't be a level. Weight in a distant band can pull a mark far out, and the centre too.", "The shares of the highest filled and the lowest empty state are means over any states that are degenerate with them. Those within 0.3 eV can differ, since a flatter band nearby can outweigh that state.", "The rest of the states lies in shells that aren't named, such as most elements' outer s, or in no orbital, as between the atoms."], "caution": "Some of these results are doubtful; see the notes after them.", "structure": {"cell": {"a": 7.493, "b": 6.476, "c": 15.467, "beta": 107.73}, "sites": [["C", "4e", 0.0565, 0.1656, 0.3915], ["C", "4e", 0.2643, 0.098, 0.5492], ["C", "4e", 0.2677, 0.6475, 0.954], ["C", "4e", 0.3406, 0.1991, 0.2092], ["C", "4e", 0.3866, 0.6961, 0.0391], ["H", "4e", 0.047, 0.5665, 0.1537], ["H", "4e", -0.0123, 0.2275, 0.9256], ["H", "4e", 0.1291, 0.2527, 0.3522], ["H", "4e", 0.3031, 0.0649, 0.2424], ["H", "4e", 0.3044, 0.1595, 0.7381], ["H", "4e", 0.4723, 0.6675, 0.5582], ["H", "4e", 0.4893, 0.1943, 0.2161], ["O", "4e", 0.1438, 0.6799, 0.8011], ["O", "4e", 0.3129, 0.5694, 0.3788], ["N", "4e", 0.1889, 0.0429, 0.461], ["N", "4e", 0.239, 0.7575, 0.8737], ["N", "4e", 0.3844, 0.543, 0.0978], ["S", "4e", 0.2038, 0.1745, 0.0916]], "relaxed_in": "r²SCAN+rVV10", "starting_structure": "a measured one from the Crystallography Open Database"}, "values": {"filled_shells": {"C 2p": {"electrons_per_atom": 2.7, "centre_eV": -5.64, "lower_mark_eV": -9.7, "upper_mark_eV": -2.0}, "H 1s": {"electrons_per_atom": 0.6, "centre_eV": -5.86, "lower_mark_eV": -10.1, "upper_mark_eV": -3.3}, "O 2p": {"electrons_per_atom": 4.4, "centre_eV": -3.84, "lower_mark_eV": -8.8, "upper_mark_eV": -1.7}, "N 2p": {"electrons_per_atom": 2.8, "centre_eV": -5.73, "lower_mark_eV": -9.7, "upper_mark_eV": -1.8}, "S 3p": {"electrons_per_atom": 3.9, "centre_eV": -3.24, "lower_mark_eV": -6.8, "upper_mark_eV": -0.3}}, "shares_within_0.3_eV_of_the_valence_band_top_percent": {"S 3p": 41, "C 2p": 29, "N 2p": 15, "O 2p": 11, "H 1s": 3, "the rest": 1}, "shares_within_0.3_eV_of_the_conduction_band_bottom_percent": {"O 2p": 39, "N 2p": 32, "C 2p": 22, "S 3p": 3, "H 1s": 1, "the rest": 3}, "shares_of_the_highest_filled_state_percent": {"S 3p": 39, "C 2p": 29, "N 2p": 15, "O 2p": 13, "H 1s": 3, "the rest": 1}, "shares_of_the_lowest_empty_state_percent": {"O 2p": 40, "N 2p": 32, "C 2p": 23, "S 3p": 1, "H 1s": 1, "the rest": 3}}, "ground_state": {"method": "r²SCAN+rVV10", "program": "our DFT code", "energy_above_hull_meV_per_atom": 392, "magnetic_order": "none"}, "notes_on_the_results": {"notes": ["What a shell has below the lowest energy that is counted, as in the 2s bands of N, O and F, is left out, so its count can be short. That limit may run through a band here, so the marks and centres of H 1s may depend on it.", "The remaining notes are on the crystal's structure and ground state.", "Its volume ends 8% smaller than in the measured structure from which it began. The calculation leaves out thermal and zero-point expansion.", "Another structure of this formula, in space group P2_1/c too, made of separate C₅H₇O₂N₃S molecules whose atoms are bonded differently, lies 216 meV per atom below the crystal.", "In our tests on crystals of molecules, so narrow a gap in r²SCAN+rVV10 was typically 25 to 40% narrower than HSE06's, which may itself be too narrow."]}, "run_times": {"this_property": ["Our DFT code, r²SCAN+rVV10 single point with density of states (72 atoms, 48 k-points, 288-point k-mesh for the density of states): 3.0 min on 16 vCPUs (Intel Xeon)."]}}